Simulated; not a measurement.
{"formula": "C2H4N8O2Rb2", "space_group": "P2_1/c", "property": "refractive index and optical absorption", "method": {"name": "r²SCAN+rVV10 by independent particles, moved to HSE06's gap, without excitons, local fields, phonons or spin–orbit coupling", "program": "dft", "known_error": "In our tests on 54 crystals with direct gaps over 1.2 eV, it missed the refractive index measured below the gap by 3% on average, while Abbe numbers were about a quarter too high, and absorption near the edge was often only half the measured."}, "notes": ["Local fields, which are strong in a molecule or a molecular ion, would lower the index most along its bonds, and can halve the birefringence, though they hardly changed a carbonate's.", "Coordinates of k are in the reciprocal axes of the conventional cell.", "The remaining notes are on the crystal's structure and ground state.", "The gap in r²SCAN+rVV10 is typically 20 to 30% too narrow, by our tests."], "structure": {"cell": {"a": 4.022, "b": 11.275, "c": 9.84, "beta": 92.63}, "sites": [["Rb", "4e", 0.2357, 0.0962, 0.1706], ["C", "4e", 0.0856, 0.5559, 0.994], ["O", "4e", 0.2731, 0.0903, 0.8703], ["N", "4e", 0.1039, 0.617, 0.8778], ["N", "4e", 0.2467, 0.6115, 0.0976], ["N", "4e", 0.2832, 0.7131, 0.9114], ["N", "4e", 0.3665, 0.7096, 0.042], ["H", "4e", 0.1515, 0.1059, 0.7832], ["H", "4e", 0.405, 0.1626, 0.8886]], "relaxed_in": "r²SCAN+rVV10", "starting_structure": "a calculated one from the Materials Cloud three-dimensional crystals database, as copied in the data set Massive Atomic Diversity"}, "values": {"refractive_index_at_long_wavelengths": 1.66, "electronic_permittivity": 2.77, "refractive_index_at_589_nm": 1.69, "refractive_index_at_589_nm_by_polarisation": {"at 18° from a": 1.57, "along b": 1.75, "at 21° from c": 1.75}, "birefringence_at_long_wavelengths": 0.17, "birefringence_at_589_nm": 0.178, "abbe_number": 37, "onset_of_direct_absorption_at_1_per_μm_eV": 5.69, "onset_above_band_gap_eV": 0.36, "onset_of_direct_absorption_at_10_per_μm_eV": 5.69, "direct_absorption_at_589_nm_per_μm": 0, "efficiency_of_an_ideal_solar_cell_0.5_μm_thick_by_direct_absorption_percent": 0.0}, "ground_state": {"method": "r²SCAN+rVV10", "program": "dft", "energy_above_hull_meV_per_atom": 162, "magnetic_order": "none"}, "notes_on_the_results": {"notes": ["Every transition is moved up by 0.94 eV, which makes the least direct gap 5.69 eV, as in HSE06. The band gap in HSE06 is 5.34 eV, and without phonons nothing is absorbed between the two.", "The transition across r²SCAN+rVV10's least direct gap, at the zone-boundary point k = (0.5, 0, 0), is allowed: its Kane energy 2|p|²/m is 1.87 eV, as a mean over polarisations. Several states lie at each end, and the Kane energy is summed over those at one end.", "Some polarisation reaches 1 per μm at 5.69 eV, and at 6.37 eV all of them do, a spread of 0.67 eV. The first polarisation lies along b and the last at 16° from a, 90° apart.", "Up to 13 eV, the mean ε₂, smoothed, has 5 peaks, of which the lowest in energy and the most prominent are 4.1 at 5.9 eV, 2.4 at 6.5 eV, 3.2 at 7.6 eV and 2.7 at 8.2 eV.", "The onsets share the error of HSE06's gap. In our tests on crystals other than halides to which it gave 4 to 6 eV, HSE06 missed 14 measured band gaps by 0.4 eV on average, nearly always too narrow, and 28 edges of absorption by as much, either way."]}, "run_times": {"this_property": ["HSE06 single point with band energies (36 atoms, 12 k-points, bands at 4 k-points): 29 s on 16 vCPUs (AMD EPYC).", "r²SCAN+rVV10 single point with independent-particle optics, 2 runs (36 atoms, 40 k-points): 23 s (1 k-point for the optics, 65 empty bands) and 4.0 min (100 empty bands) on 16 vCPUs (AMD EPYC).", "Together these used 78 vCPU-minutes."]}}